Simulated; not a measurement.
{"formula": "Rb2LiSb", "space_group": "Cmcm", "property": "spin–orbit splittings at the band edges", "method": {"name": "r²SCAN with spin–orbit coupling", "program": "dft", "known_error": "In our tests on 11 semiconductors with no atom heavier than tellurium, r²SCAN's split-off energies were typically 5% under the measured ones (in Carrier and Wei, arXiv:cond-mat/0403409), while its gaps are usually too narrow, and its spin splittings have had only one test against measurement (Sakano et al., arXiv:1205.3005)."}, "notes": ["The bands, and so the gap, were made self-consistent with spin–orbit coupling, with no atom moved.", "The crystal has an inversion, which with time reversal keeps every level twofold, so no band's spins are split.", "Coordinates of k are in the reciprocal axes of the conventional cell.", "The remaining notes are on the crystal's structure and ground state.", "The gap in r²SCAN+rVV10 is typically 20 to 30% too narrow, by our tests."], "values": {"r²SCAN_gap_without_the_coupling_eV": 1.26, "r²SCAN_gap_with_the_coupling_eV": 1.2, "valence_top_at": "near k = (0.33, 0.33, 0.5)", "conduction_bottom_at": "Γ", "valence_spin_splitting_meV": 0, "valence_spin_splitting_coefficient_α_eV_Å": 0, "conduction_spin_splitting_meV": 0, "conduction_spin_splitting_coefficient_α_eV_Å": 0}, "structure": {"cell": {"a": 10.976, "b": 8.736, "c": 6.449}, "sites": [["Rb", "8g", 0.1672, 0.366, 0.25], ["Li", "4a", 0, 0, 0], ["Sb", "4c", 0, 0.7555, 0.25]], "relaxed_in": "r²SCAN+rVV10", "starting_structure": "a calculated one, made by putting other elements into a structure from the Materials Project or the Crystallography Open Database and relaxing it with the learned potential PET-OMat"}, "ground_state": {"method": "r²SCAN+rVV10", "program": "dft", "energy_above_hull_meV_per_atom": 1, "magnetic_order": "none"}, "notes_on_the_results": {"notes": ["Without the coupling, neither edge is a threefold level that lies clear of the other bands, so no split-off energy is given."]}, "run_times": {"this_property": ["r²SCAN single point, 2 runs (8 atoms): 6 s (36 k-points) and 17 s (144 k-points) on 4 vCPUs (Intel Xeon).", "r²SCAN single point with band energies, 2 runs (8 atoms, 36 k-points): 10 s (bands at 18 k-points) and 17 s (bands at 55 k-points) on 4 vCPUs (AMD EPYC).", "r²SCAN+SOC single point with band energies (8 atoms, 36 k-points, with a search for the band edges over many further k-points): 10 s on 16 vCPUs (AMD EPYC).", "Together these used 6.0 vCPU-minutes."]}}